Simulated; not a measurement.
{"formula": "ScZnAl", "space_group": "P-6m2", "property": "Bader charges", "method": {"name": "r²SCAN, with Bader's analysis of the density", "program": "our DFT code", "known_error": "In our tests on over 100 crystals, our DFT code's and VASP's mean charges of an element differed by 0.01 e in the median, and by about 0.3 e at most, in perchlorates, where our DFT code's match a calculation with all the electrons."}, "notes": ["A Bader charge is not an oxidation state: in a salt it's usually smaller, and in an alloy it also counts how the atoms share the space.", "Our own script averages the atoms' charges, and gives any maximum of the density on a bond between two like atoms of a non-metal or metalloid to those atoms.", "Electrons between the atoms, as in an electride, count as an atom's unless the density has a maximum there."], "structure": {"cell": {"a": 4.358, "c": 3.221}, "sites": [["Sc", "1a", 0, 0, 0], ["Zn", "1d", "1/3", "2/3", 0.5], ["Al", "1f", "2/3", "1/3", 0.5]], "relaxed_in": "r²SCAN", "starting_structure": "a calculated one from the Open Quantum Materials Database"}, "values": {"mean_charges_e": {"Sc": 1.43, "Zn": -1.64, "Al": 0.21}, "mean_basin_volumes_Å3": {"Sc": 12.1, "Zn": 24.1, "Al": 16.7}}, "ground_state": {"method": "r²SCAN", "program": "our DFT code", "energy_above_hull_meV_per_atom": 0, "magnetic_order": "none"}, "run_times": {"this_property": ["Our DFT code, r²SCAN single point with Bader charges (3 atoms, 4,725 k-points): 19 s on 4 vCPUs (AMD EPYC)."]}}